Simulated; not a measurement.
{"formula": "Mg(NO3)2", "space_group": "Pca2_1", "property": "band gap", "method": {"name": "HSE06, without phonons or spin–orbit coupling, but for the values that name the coupling", "program": "dft", "known_error": "In our tests on crystals other than halides to which it gave 4 to 6 eV, HSE06 missed 14 measured band gaps by 0.4 eV on average, nearly always too narrow, and 28 edges of absorption by as much, either way."}, "notes": ["The nitrate ion also absorbs light near 4.1 eV, by an excitation within the ion, which a band gap leaves out (in water at 303 nm: Holliman et al., 2017, Sci. Rep. 7, 11105).", "Coordinates of k are in the reciprocal axes of the conventional cell."], "caution": "The crystal's structure or ground state is in some doubt; see the notes after the results.", "values": {"band_gap_eV": 5.71, "gap_type": "indirect, but nearly direct", "valence_top_at": "zone-boundary point k = (0.5, 0.5, 0)", "conduction_bottom_at": "Γ", "least_direct_gap_eV": 5.73, "least_direct_gap_at": "Γ", "band_gap_with_spin_orbit_eV": 5.71}, "structure": {"cell": {"a": 7.497, "b": 15.114, "c": 7.383}, "sites": [["Mg", "4a", 0.0121, 0.1201, 0], ["Mg", "4a", 0.0177, 0.6267, 0.0233], ["N", "4a", 0.147, 0.714, 0.686], ["N", "4a", 0.1592, 0.2026, 0.658], ["N", "4a", 0.1631, 0.9475, 0.8532], ["N", "4a", 0.1754, 0.4554, 0.8553], ["O", "4a", 0.0317, 0.9419, 0.7502], ["O", "4a", 0.0488, 0.2631, 0.682], ["O", "4a", 0.0476, 0.7243, 0.8204], ["O", "4a", 0.0538, 0.4537, 0.7405], ["O", "4a", 0.1485, 0.769, 0.5606], ["O", "4a", 0.1445, 0.1319, 0.7432], ["O", "4a", 0.1629, 0.0023, 0.9796], ["O", "4a", 0.1788, 0.5156, 0.9704], ["O", "4a", 0.2058, 0.3973, 0.3553], ["O", "4a", 0.2058, 0.8981, 0.3313], ["O", "4a", 0.2152, 0.2126, 0.0491], ["O", "4a", 0.2452, 0.6474, 0.6783]], "relaxed_in": "r²SCAN", "starting_structure": "a calculated one from the Materials Project"}, "ground_state": {"method": "r²SCAN", "program": "dft", "energy_above_hull_meV_per_atom": 7, "band_gap_eV": 4.21, "magnetic_order": "none"}, "notes_on_the_results": {"notes": ["Spin–orbit coupling doesn't change the gap in r²SCAN on this structure, and so is taken not to change HSE06's.", "The remaining notes are on the crystal's structure and ground state.", "The crystal lies 7 meV per atom above another structure of this formula, one from the Materials Project in space group Pa-3."]}, "run_times": {"this_property": ["HSE06 single point with band energies (72 atoms, 8 k-points, bands at 4 k-points): 30 s on 32 vCPUs (AMD EPYC).", "r²SCAN+SOC single point with band energies (72 atoms, 18 k-points, with a search for the band edges over many further k-points): 5.5 min on 16 vCPUs (AMD EPYC).", "Together these used 1.7 vCPU-hours.", "Of these, the runs added for a study of the band edges with spin–orbit coupling (methods run: r²SCAN+SOC) used 88 vCPU-minutes.", "A calculation may also rest on runs that weren't added for it."]}}